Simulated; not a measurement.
{"formula": "Pt3Si", "space_group": "C2/m", "property": "lattice thermal conductivity", "of": {"temperature_K": 600}, "method": {"name": "the phonons' Boltzmann equation with three-phonon, four-phonon and isotope scattering but none by electrons, and wave-like tunnelling between branches, on forces from r²SCAN", "program": "The DFT code, phono3py 4.13 and FourPhonon 1.3, with our own scripts for the force constants", "known_error": "In our test on six metals, against the lattice's part in published calculations that have the electrons' scattering, three came within 15% and three were about 2 to 4 times too high, and four carbides and nitrides that we checked for their high values were 4 to 9 times too high."}, "notes": ["The conductivity is a mean over directions, for the perfect lattice as it is at 0 K, whether or not that survives to this temperature.", "The force constants were fitted to the forces in 178 randomly displaced supercells, without the long-range forces of Born charges, which need a gap.", "In r²SCAN the crystal has no gap, or one of under 0.1 eV. Heat that electrons carry, which is most of a good metal's, is left out, and so is their scattering of phonons. In our test, InAs, InSb and black phosphorus, whose calculated gaps are under 0.1 eV, came within 13% of their measured conductivities. Cu, TiC and θ-TaN came within 15% of the lattice's part in published calculations that have that scattering, but W was 4 times as high. Al was about 2 to 3.5 times as high as published even without it. TiN, HfN, TaC and NbC, which were checked for their high values, were 4 to 9 times as high as published lattice parts.", "The strongest bonds set the cubic forces' share, which says little of a loosely held atom.", "The carriers' medians are weighted by the heat that each mode carries, and that of the free path needn't be the product of the other two. These medians follow whichever modes still carry the heat, so more scattering can raise them.", "Branches are counted from the lowest at each wavevector.", "The phonons' mesh has 1,386 wavevectors, and a listed mode's share of the heat is that of all its equivalent wavevectors together. The modes nearest Γ also stand for the longer waves that the mesh misses, so their shares, and those of the lowest frequencies, depend on the mesh.", "Tunnelling between branches is in the conductivity, and is left out of the shares of the heat and of the medians.", "The grains' walls are taken to scatter every phonon. The values by axis within one grain have the bulk crystal's tunnelling.", "An element's sites are numbered in the order in which the structure lists them.", "The heat capacity and the diffusivity too are the vibrations' alone.", "The supercells' electrons are smeared by 0.2 eV, which weakens any anomaly that comes from the Fermi surface.", "Wavevectors q are in the reciprocal axes of the conventional cell.", "The values leave out spin–orbit coupling."], "caution": "Some of these results are doubtful; see the notes after them.", "values": {"conductivity_W_per_m_K": 1.4, "conductivity_by_axis_W_per_m_K": {"a": 1.8, "b": 1.1, "c": 1.6}, "principal_conductivities_W_per_m_K": [1.1, 1.2, 1.8], "isotopically_pure_conductivity_W_per_m_K": 1.4, "conductivity_in_100_nm_grains_W_per_m_K": 1.2, "conductivity_by_axis_within_one_100_nm_grain_W_per_m_K": {"a": 1.6, "b": 0.97, "c": 1.4}, "frequency_below_which_heat_is_carried_in_100_nm_grains_cm-1": {"50%": 55, "90%": 131}, "percent_of_heat_by_the_lowest_three_branches_in_100_nm_grains": 61, "lattice_thermal_diffusivity_mm2_per_s": 0.5, "isochoric_heat_capacity_MJ_per_m3_K": 2.73, "heat_carriers": {"median_free_path_nm": 4.1, "median_speed_km_per_s": 1.6, "median_lifetime_ps": 2.5, "percent_of_heat_capacity_that_carries_half_the_heat": 2.1}, "frequency_below_which_heat_is_carried_cm-1": {"50%": 53, "90%": 128}, "percent_of_heat_by_frequency_cm-1": {"0 to 20": 9, "20 to 40": 27, "40 to 60": 22, "60 to 80": 12, "80 to 100": 9, "100 to 120": 7, "120 to 140": 6, "140 to 160": 3, "over 160": 4}, "percent_of_heat_by_branch": {"1": 20, "2": 20, "3": 26, "4": 4, "5": 3, "6": 2, "7 to 24": 26}, "modes_that_carry_the_most_heat": [{"branch": 3, "at": "q = (1/9, 0, −1/11)", "equivalent_wavevectors": 2, "frequency_cm-1": 26, "speed_km_per_s": 4.5, "lifetime_ps": 16, "percent_of_heat": 2.4}, {"branch": 3, "at": "q = (1/9, 0, 0)", "equivalent_wavevectors": 2, "frequency_cm-1": 28, "speed_km_per_s": 4.1, "lifetime_ps": 14, "percent_of_heat": 2.1}, {"branch": 3, "at": "q = (0, 1/7, 0)", "equivalent_wavevectors": 2, "frequency_cm-1": 25, "speed_km_per_s": 4.0, "lifetime_ps": 16, "percent_of_heat": 2.1}, {"branch": 3, "at": "q = (1/9, 1/7, −1/11)", "equivalent_wavevectors": 4, "frequency_cm-1": 35, "speed_km_per_s": 4.0, "lifetime_ps": 7.9, "percent_of_heat": 1.8}, {"branch": 3, "at": "q = (0, 0, 1/11)", "equivalent_wavevectors": 2, "frequency_cm-1": 30, "speed_km_per_s": 3.9, "lifetime_ps": 13, "percent_of_heat": 1.6}, {"branch": 3, "at": "q = (1/9, 1/7, 0)", "equivalent_wavevectors": 4, "frequency_cm-1": 37, "speed_km_per_s": 3.9, "lifetime_ps": 6.7, "percent_of_heat": 1.5}, {"branch": 3, "at": "q = (0, 1/7, 1/11)", "equivalent_wavevectors": 4, "frequency_cm-1": 37, "speed_km_per_s": 3.5, "lifetime_ps": 7.3, "percent_of_heat": 1.3}, {"branch": 1, "at": "q = (1/9, 0, −1/11)", "equivalent_wavevectors": 2, "frequency_cm-1": 11, "speed_km_per_s": 2.1, "lifetime_ps": 35, "percent_of_heat": 1.2}], "heat_capacity_weighted_anharmonic_linewidth_percent_of_frequency": 5.6, "cubic_forces_at_classical_thermal_displacements_percent_of_harmonic": 28, "four_phonon_percent_of_heat_carrying_phonons_scattering": 12, "tunnelling_percent_of_conductivity": 18}, "structure": {"cell": {"a": 7.685, "b": 7.859, "c": 5.39, "beta": 132.98}, "sites": [["Pt", "4g", 0, 0.1827, 0], ["Pt", "4h", 0, 0.2741, 0.5], ["Pt", "4i", 0.2848, 0, 0.6418], ["Si", "4i", 0.2879, 0, 0.0794]], "relaxed_in": "r²SCAN", "starting_structure": "a calculated one from the Materials Project"}, "ground_state": {"method": "r²SCAN", "program": "dft", "energy_above_hull_meV_per_atom": 72, "magnetic_order": "none"}, "notes_on_the_results": {"notes": ["The direction of the lowest principal value lies along b.", "The conductivity would be 12% higher without four-phonon scattering, and 1% lower in the relaxation-time approximation.", "Our own correction for the longest sound waves, which phono3py's mesh samples poorly, gives 8% of the conductivity.", "Tunnelling isn't calculated again for the mean values without four-phonon scattering, with one isotope of each element and in grains, but is held at 0.25 W/(m K).", "By the fitted force constants, the lowest optical mode at Γ is 68 cm⁻¹, with 100% of its kinetic energy on Pt (48% on Pt2 and 29% on Pt1); and the lowest mode of the waves that double the cell, at q = (1/2, 1/2, 0), is 41 cm⁻¹, with 96% of its kinetic energy on Pt (42% on Pt2 and 30% on Pt3).", "At 600 K its phonons are strongly damped. Heat then also shifts their frequencies, which is left out, and can change the value by a third or more.", "A separate calculation of its harmonic spectrum, by frozen waves, found no imaginary mode at its own wavevectors."]}, "run_times": {"this_property": ["Drawing of randomly displaced supercells: 1 s on 4 vCPUs (Intel Xeon).", "r²SCAN single point, 182 runs: from 12 s (24 atoms, 50 k-points) to 59 s (40 atoms, 80 k-points) on 16 vCPUs (AMD EPYC), summing to 72 min.", "phono3py and FourPhonon, phonon Boltzmann transport with three-phonon scattering and randomly sampled four-phonon processes, after a fit of force constants to given forces (8 atoms, 1,386 three-phonon q-points): 7.1 min on 16 vCPUs (AMD EPYC).", "Together these used 21 vCPU-hours."]}}